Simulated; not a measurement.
{"formula": "C9H21P", "space_group": "P-1", "property": "Bader charges", "method": {"name": "r²SCAN+rVV10, with Bader's analysis of the density", "program": "our DFT code", "known_error": "In our tests on over 100 crystals, our DFT code's and VASP's mean charges of an element differed by 0.01 e in the median, and by about 0.3 e at most, in perchlorates, where our DFT code's match a calculation with all the electrons."}, "notes": ["Sites are numbered by element in the order of the structure's list, and are given only where an element's atoms differ by 0.05 e or more.", "A Bader charge is not an oxidation state: in a salt it's usually smaller, and in an alloy it also counts how the atoms share the space.", "Our own script averages the atoms' charges, and gives any maximum of the density on a bond between two like atoms of a non-metal or metalloid to those atoms.", "The remaining notes are on the crystal's structure and ground state.", "In a crystal of molecules, the gap in r²SCAN+rVV10 was typically 35 to 45% narrower than by G₀W₀ in our tests."], "values": {"mean_charges_e": {"C": -0.18, "H": 0.0, "P": 1.54}, "charges_of_unlike_sites_e": {"C1": -0.55, "C2": -0.56, "C3": -0.58, "C4": -0.01, "C5": 0.04, "C6": 0.04, "C7": 0.04, "C8": -0.01, "C9": -0.02}, "mean_basin_volumes_Å3": {"C": 9.5, "H": 6.8, "P": 18.1}}, "structure": {"cell": {"a": 5.468, "b": 7.825, "c": 11.693, "alpha": 95.89, "beta": 94.71, "gamma": 93.36}, "sites": [["C", "2i", 0.0079, 0.0949, 0.2414], ["C", "2i", 0.0288, 0.5384, 0.7519], ["C", "2i", 0.2216, 0.3258, 0.4367], ["C", "2i", 0.2255, 0.3823, 0.9109], ["C", "2i", 0.2385, 0.5419, 0.8469], ["C", "2i", 0.2491, 0.1015, 0.1844], ["C", "2i", 0.2559, 0.1855, 0.517], ["C", "2i", 0.2821, 0.9336, 0.1106], ["C", "2i", 0.4727, 0.2291, 0.6078], ["H", "2i", -0.0003, -0.0153, 0.2921], ["H", "2i", 0.0269, 0.4191, 0.6936], ["H", "2i", 0.0557, 0.3728, 0.9535], ["H", "2i", 0.0864, 0.1637, 0.559], ["H", "2i", 0.1484, 0.9298, 0.8245], ["H", "2i", 0.1494, 0.4636, 0.2112], ["H", "2i", 0.1392, 0.9101, 0.0386], ["H", "2i", 0.2057, 0.4498, 0.4879], ["H", "2i", 0.2356, 0.6579, 0.9078], ["H", "2i", 0.228, 0.2658, 0.8509], ["H", "2i", 0.2549, 0.2079, 0.1305], ["H", "2i", 0.2826, 0.0634, 0.4665], ["H", "2i", 0.2698, 0.8238, 0.161], ["H", "2i", 0.3798, 0.3826, 0.9764], ["H", "2i", 0.3843, 0.3419, 0.389], ["H", "2i", 0.4041, 0.129, 0.2505], ["H", "2i", 0.4146, 0.5532, 0.8088], ["H", "2i", 0.3564, 0.7546, 0.4335], ["H", "2i", 0.4604, 0.9352, 0.0749], ["H", "2i", 0.4501, 0.3495, 0.661], ["H", "2i", 0.4913, 0.1272, 0.6645], ["P", "2i", 0.0636, 0.7163, 0.6607]], "relaxed_in": "r²SCAN+rVV10", "starting_structure": "a measured one from the Crystallography Open Database"}, "ground_state": {"method": "r²SCAN+rVV10", "program": "our DFT code", "energy_above_hull_meV_per_atom": 45, "magnetic_order": "none"}, "notes_on_the_results": {"notes": ["The remaining notes are on the crystal's structure and ground state.", "Its volume ends 7% smaller than in the measured structure from which it began. The calculation leaves out thermal and zero-point expansion."]}, "run_times": {"this_property": ["Our DFT code, r²SCAN+rVV10 single point with Bader charges (62 atoms, 80 k-points): 23 s on 16 vCPUs (AMD EPYC)."]}}